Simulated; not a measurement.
{"subject": "Diffusion of one Mn adatom on W(110) under 3% of biaxial compression", "series": ["Adatoms on W(110) under 3% of biaxial compression, in which the adatom changes", "Mn adatoms on W(110), under strain, in which the biaxial strain changes"], "substrate": "The cell has W₆₄ and one adatom, in 10.62 × 10.62 Å at 109°, and is 22.2 Å high. It was cut from the bcc crystal (a = 3.162 Å in r²SCAN+rVV10), with close-packed rows along x, and its lowest 32 atoms are held. The clean slab was relaxed in each semilocal method, also from one random shake, which found nothing lower by over 0.02 eV. No other reconstruction was tried, whatever the real face does.", "method": {"r²SCAN+rVV10": "Plane-wave PAW in the DFT code, with a cutoff of 510 eV (the middle of a smooth one), 3 × 3 k-points centred on Γ, Gaussian smearing of 0.15 eV extrapolated to zero, and a dipole correction. Spin is collinear, with a free moment. Each site and saddle is converged to 0.03 eV/Å on DFT's own forces, and each saddle's DFT curvature along its path is negative or nearly zero, unless a doubt says otherwise. Forces had an SCF tolerance of 1e-6 eV an atom, which is looser than the default. Each energy had the default, and the program's search for lower electronic states.", "PBEsol": "Converged in the same way at its own lattice constant (-0.2%), with a cutoff of 420 eV. Its points began at r²SCAN+rVV10's, and it had no search of its own for other sites or paths.", "RPBE": "Converged in the same way at its own lattice constant (+1.1%), with a cutoff of 420 eV. Its points began at r²SCAN+rVV10's, and it had no search of its own for other sites or paths.", "search": "The learned potential PET-OMat-S v1.0.0, corrected to this case's 14 r²SCAN+rVV10 points, proposed the structures. From 6 unlike places it found 1 site and traced 2 paths between sites, and 6 exchanges with one surface atom, of which DFT followed the lowest if it came within about 0.6 eV of the hops. Every energy here is DFT's, but which sites a saddle joins, and the stability of each point in other directions, rest on that corrected potential. An exchange that DFT didn't follow can still end far below the adatom's lowest site.", "left_out": "The energies have no zero-point or thermal part, and no spin–orbit coupling. The cell is neutral, and the surface has no defects but those named."}, "known_errors": ["No measurement on a strained, capped, alloyed or partly covered metal was compared. Against 87 measured barriers on flat faces, mostly of metals, r²SCAN+rVV10's median error is 26% (0.08 eV), more often too high than too low, which misses our mark of 20%. Between cases that share an adatom or a substrate and differ by over 0.1 eV, it has the right order in 169 of 186 pairs, with a mean error of 47% of the mean difference. The measurements have errors too, and those of different laboratories sometimes differ severalfold. On the 67 that all three have, the median errors are 25% in r²SCAN+rVV10, 26% in PBEsol and 19% in RPBE.", "Against 26 measured adsorption energies of metal atoms, nearly all on metals, r²SCAN+rVV10's median error is 26% (0.53 eV; always guessing the measured median gives 15%), and it binds too strongly in 21. That misses our mark of 10%.", "A harder search from other starts, begun on another potential, was made for 24 random cases of this sort. It changed none of 31 barriers by over 0.03 eV, and 2 more had a value in only one of the searches. Rearranged structures are only met by chance, and it met one over 0.1 eV below the usual search's lowest in 1 of those cases. In one its lowest site was 1.6 eV (20%) higher.", "In 15 random cases on flat metals, two more layers with a finer k-mesh and more vacuum changed barriers by a mean of 0.01 eV (2% of their mean size) and at most 0.03 eV, and adsorption energies by a mean of 0.04 eV (1% or less of their mean size) and at most 0.14 eV. In 1 case the larger cell gave no barrier. In one more the two cells' lowest sites were unlike structures, 2.8 eV apart.", "In 11 random cases on flat metals, a wider cell changed barriers by a mean of 0.01 eV (3% of their mean size) and at most 0.07 eV, and adsorption energies by a mean of 0.04 eV (1% of their mean size) and at most 0.11 eV. In one more the two cells' lowest sites were unlike structures, 1.1 eV apart."], "meanings": "An adsorption energy is from the clean slab and the free atom, and is negative where the atom binds. A barrier for hopping is the highest saddle on the lowest route that was found from the adatom's lowest site to a copy of it, less that site's energy. A structure counts as rearranged, and not as a site, if an atom of the slab has left its place, or if the adatom lies over 2 Å below where it would touch the slab from above (by covalent radii).", "energies_eV": {"barrier for hopping, in the easiest direction": {"r²SCAN+rVV10": 0.335, "PBEsol": 0.413, "RPBE": 0.336}, "adsorption energy": {"r²SCAN+rVV10": -3.464, "PBEsol": -3.884, "RPBE": -3.04}}, "agreement_between_methods": ["The barrier for hopping spans 0.078 eV among these 3 methods, or 22% of their mean size.", "The adsorption energy spans 0.844 eV among these 3 methods, or 24% of their mean size.", "They agree on the sign of each energy that more than one of them gives."], "rates_per_second": {"about": "At 25, 100, 250 and 400 °C, for crossing one copy of that saddle from the site that its barrier counts from, by transition-state theory with no tunnelling or recrossing. Every method takes r²SCAN+rVV10's prefactors, which treat the adatom alone, on a held slab, as a quantum harmonic oscillator. The prefactors haven't been checked against measurements, and an error of 0.1 eV in a barrier changes a rate 49-fold at 25 °C and 5.6-fold at 400 °C.", "hopping, in the easiest direction": {"prefactor": "2.5e12, 2.5e12, 2.5e12, 2.5e12 (from vibrations of 2.2, 3.3 and 5.8 THz at the site, and 2.9 and 5.7 THz across the saddle)", "r²SCAN+rVV10": "5.5e6, 7.5e7, 1.5e9, 7.8e9", "PBEsol": "2.6e5, 6.6e6, 2.6e8, 2.0e9", "RPBE": "5.3e6, 7.3e7, 1.5e9, 7.6e9", "fastest_over_slowest": "21, 11, 5.6, 3.8"}}, "routes_in_r²SCAN+rVV10": {"barrier for hopping, in the easiest direction": "Routes of this height span the whole plane. On the corrected potential one of them has 1 move, of 2.7 Å, and advances by (-2.7, 0.0) Å."}, "sites_and_saddles_in_r²SCAN+rVV10": {"lowest site": {"place": "a long bridge (the lattice's own site)", "nearest_neighbours_A": "2 W at 2.60, 1 W at 2.96, 1 W at 2.97", "height_over_the_clean_slab's_outermost_atom_A": 2.09, "most_displaced_atom_of_the_slab": "W, by 0.05 Å", "adatom's_Bader_charge_e": 0.34, "adatom's_Hirshfeld_moment_muB": 4.26, "cell's_moment_muB": 3.22, "change_in_the_work_function_eV": -0.68, "atoms_around_the_adatom_A": "Mn 0.00 0.00 0.00; W 0.89 1.28 -2.08; W -0.91 -1.27 -2.08; W 1.75 -1.24 -2.04; W -1.76 1.24 -2.04; W 3.54 1.24 -2.08; W 0.01 -3.76 -2.08; W -0.02 3.76 -2.08; W -3.56 -1.24 -2.08; W -0.01 0.00 -4.31"}, "saddle of the hop": {"energy_over_the_lowest_site_eV": 0.335, "place": "a short bridge", "nearest_neighbours_A": "2 W at 2.58", "height_over_the_clean_slab's_outermost_atom_A": 2.19, "most_displaced_atom_of_the_slab": "W, by 0.04 Å", "adatom's_Bader_charge_e": 0.38, "adatom's_Hirshfeld_moment_muB": 4.37, "cell's_moment_muB": 3.57, "change_in_the_work_function_eV": -0.75, "adatom's_rough_share_of_the_motion_along_the_path": 0.99, "atoms_around_the_adatom_A": "Mn 0.00 0.00 0.00; W 0.44 -1.29 -2.19; W -0.44 1.29 -2.19; W 2.20 1.23 -2.16; W -2.20 -1.23 -2.16; W 3.09 -1.26 -2.17; W -3.09 1.26 -2.17"}}, "clean_surface": {"work_function_eV": {"r²SCAN+rVV10": 5.13, "PBEsol": 5.03, "RPBE": 4.82}, "top_layer's_d_band_centre_from_the_Fermi_level_eV": {"r²SCAN+rVV10": {"W": -0.04}}}, "free_atom": {"moment_muB": {"r²SCAN+rVV10": 5.0, "PBEsol": 5.0, "RPBE": 5.0}}, "run_times": ["r²SCAN+rVV10 relaxation of a bulk metal in the DFT code (1 atoms): 9 s on 8 vCPUs (AMD EPYC).", "r²SCAN+rVV10 relaxation of a clean slab (64 atoms): 330 s on 16 vCPUs (AMD EPYC).", "search for sites and paths on the learned potential PET-OMat-S v1.0.0 (65 atoms): 204 s on 8 vCPUs (AMD EPYC).", "r²SCAN+rVV10 single points that steer the search in the DFT code, 4 runs (65 atoms): 12 to 25 s each on one H100.", "search for sites and paths on the learned potential PET-OMat-S v1.0.0, corrected to the DFT points so far, 3 runs (65 atoms): 110 to 251 s each on 8 vCPUs (AMD EPYC, Intel Xeon).", "r²SCAN+rVV10 points that settle a minimum, and its search for lower states, in the DFT code (65 atoms): 40 s on one H100.", "r²SCAN+rVV10 points that settle a saddle, and its search for lower states, in the DFT code (65 atoms): 61 s on one H100.", "r²SCAN+rVV10 single point of a clean slab, with the search for lower states, in the DFT code (64 atoms): 835 s on 16 vCPUs (AMD EPYC 9755).", "r²SCAN+rVV10 states of a free atom in the DFT code (1 atoms): 39 s on 8 vCPUs (AMD EPYC).", "r²SCAN+rVV10 single points for the adatom's vibrations in the DFT code, 2 runs (65 atoms): 37 to 39 s each on one H100.", "PBEsol relaxation of a bulk metal in the DFT code (1 atoms): 8 s on 8 vCPUs (AMD EPYC).", "PBEsol relaxation of a clean slab, 2 runs (64 atoms): 25 to 230 s each on 16 vCPUs (AMD EPYC, Intel Xeon 6975P-C).", "PBEsol single point of a clean slab, with the search for lower states, in the DFT code (64 atoms): 453 s on 16 vCPUs (Intel Xeon).", "PBEsol states of a free atom in the DFT code (1 atoms): 10 s on 8 vCPUs (AMD EPYC).", "PBEsol points that settle a minimum, and its search for lower states, in the DFT code (65 atoms): 48 s on one H100.", "PBEsol points that settle a saddle, and its search for lower states, in the DFT code (65 atoms): 39 s on one H100.", "RPBE relaxation of a bulk metal in the DFT code (1 atoms): 7 s on 8 vCPUs (AMD EPYC).", "RPBE relaxation of a clean slab, 2 runs (64 atoms): 37 to 636 s each on 16 vCPUs (Intel Xeon, Intel Xeon Platinum 8375C).", "RPBE single point of a clean slab, with the search for lower states, in the DFT code (64 atoms): 576 s on 16 vCPUs (Intel Xeon).", "RPBE states of a free atom in the DFT code (1 atoms): 13 s on 8 vCPUs (AMD EPYC).", "RPBE points that settle a minimum, and its search for lower states, in the DFT code (65 atoms): 50 s on one H100.", "RPBE points that settle a saddle, and its search for lower states, in the DFT code (65 atoms): 43 s on one H100."]}